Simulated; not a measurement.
{"formula": "YbCu2Ge2", "space_group": "I4/mmm", "property": "orbital make-up of the electronic states", "method": {"name": "r²SCAN, with Löwdin's projections of the states", "program": "our DFT code", "known_error": "In our tests on 61 crystals, our DFT code and VASP agreed within 0.05 eV on a centre and 1 point on a share nine times in ten, but another choice of orbitals often changes a share by 10 to 60% of itself, and typically moves a centre by 0.1 eV, or by 0.3 for an early metal's d and 0.7 for a metal's p."}, "notes": ["Our DFT code projects the states on free atoms' orbitals, made orthogonal by Löwdin's method, and our own script averages over energy, so counts and shares are approximate.", "A shell's centre is the mean energy of the middle 80% of its filled states, over all its element's atoms, and its marks are the means around their 10% and 90% points. Its count includes its share of the bonds, so a formally empty shell has one too.", "Energies are from the Fermi level, and states are counted down to −12 eV, or −17 for Yb 5d, Ge 4s and Ge 4p. A shell may have gaps between its marks, so its centre is a mean and needn't be a level. Weight in a distant band can pull a mark far out, and the centre too.", "Densities of states are of both spins, and are converged to about 5%, except beside narrow peaks and in dips. Those at the Fermi level are averaged over about 0.1 eV, so beside a steep edge they take in its tail.", "The rest of the states lies in shells that aren't named, such as most elements' outer s, or in no orbital, as between the atoms. Most metals' empty p shells aren't projected on, so their neighbours' counts and shares take in part of that weight.", "The d shell of Yb is wide enough to take in part of the neighbours' states, so its weight in the filled states and at the Fermi level can be too high.", "These states are calculated without spin–orbit coupling, which would split Yb 4f.", "The remaining notes are on the crystal's structure and ground state.", "r²SCAN binds trivalent Yb too weakly, by about 0.6 eV for each Yb atom beyond its usual error, and divalent YbCl₂ by 0.4, in our tests against measurement. It also puts Yb's filled 4f levels too high, which narrows the gap of a compound of divalent Yb or closes it."], "caution": "The crystal's structure or ground state is in some doubt; see the notes after the results.", "structure": {"cell": {"a": 4.049, "c": 10.211}, "sites": [["Yb", "2a", 0, 0, 0], ["Cu", "4d", 0, 0.5, 0.25], ["Ge", "4e", 0, 0, 0.3801]], "relaxed_in": "r²SCAN", "starting_structure": "a calculated one from the Materials Project"}, "values": {"filled_shells": {"Yb 5d": {"electrons_per_atom": 2.0, "centre_eV": -4.14, "lower_mark_eV": -10.2, "upper_mark_eV": -0.6}, "Yb 4f": {"electrons_per_atom": 13.7, "centre_eV": -0.33, "lower_mark_eV": -0.5, "upper_mark_eV": -0.3}, "Cu 3d": {"electrons_per_atom": 9.7, "centre_eV": -3.47, "lower_mark_eV": -4.5, "upper_mark_eV": -2.3}, "Ge 4s": {"electrons_per_atom": 1.3, "centre_eV": -9.17, "lower_mark_eV": -11.1, "upper_mark_eV": -3.4}, "Ge 4p": {"electrons_per_atom": 3.2, "centre_eV": -3.36, "lower_mark_eV": -6.4, "upper_mark_eV": -0.8}}, "states_at_the_fermi_level_per_eV_per_atom": 0.48, "mean_states_per_eV_per_atom_in_ranges_from_the_fermi_level": {"−1.5 to 0 eV": 2.24, "−0.3 to 0 eV": 2.93, "0 to 0.3 eV": 0.36, "0 to 1.5 eV": 0.23}, "shares_at_the_fermi_level_percent": {"Yb 4f": 47, "Ge 4p": 25, "Yb 5d": 12, "Cu 3d": 9, "Ge 4s": 3, "the rest": 5}, "states_at_the_fermi_level_per_eV_per_atom_of_its_element": {"Yb 5d": 0.29, "Yb 4f": 1.12, "Cu 3d": 0.11, "Ge 4s": 0.036, "Ge 4p": 0.3}}, "ground_state": {"method": "r²SCAN", "program": "our DFT code", "energy_above_hull_meV_per_atom": 0, "magnetic_order": "none"}, "notes_on_the_results": {"notes": ["Within 1.5 eV of the Fermi level the density of states, per eV and atom and averaged over about 0.1 eV, is highest (11.56) at −0.35 eV. It stays above half of that from −0.42 to −0.23 eV. Within 1.5 eV of the Fermi level it is lowest (0.14) at +1.25 eV.", "The remaining notes are on the crystal's structure and ground state.", "Spin–orbit coupling takes the ground state's density of states at the Fermi level from 0.48 to 0.87 per eV per atom. So large a change may come from a sharp peak, and is then unreliable."]}, "run_times": {"this_property": ["Our DFT code, r²SCAN single point with density of states (5 atoms, 10×10×10 k-mesh, 18×18×18 k-mesh for the density of states): 47 s on 4 vCPUs (AMD EPYC)."]}}